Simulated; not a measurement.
{"formula": "CuCoBr4", "space_group": "I-4", "property": "magnetic ordering temperature, exchange couplings and magnons", "method": {"name": "r²SCAN+U+rVV10 (U = 2.3 eV on Co) fit to collinear orders' energies, with a classical Monte Carlo", "program": "The DFT code and UppASD 6.0.2", "known_error": "On oxides and fluorides with a U it was mostly too low, and came within a quarter of the measured ordering temperature for 7 of 9 in our first test but only 1 of 11 in a second, where it gave 0.1 to 2 times the measured one, and it was far too high for a ferromagnetic iodide."}, "notes": ["The couplings are from the energies of collinear orders, with the relaxed crystal held. 21 runs were made, in cells of up to 24 atoms. The k-meshes have 30 to 125 points.", "In a ferrimagnet the Curie–Weiss temperature describes only the susceptibility far above the transition, and says little about the transition itself.", "This fit gave KCuF₃ five times its measured temperature, so with spins on Cu its temperatures may be far too high.", "The Curie–Weiss temperature is much rougher than an ordering temperature, and can have the wrong sign where couplings compete.", "A coupling's neighbours are the number of such pairs that an atom of its first site has, on average.", "With a U the couplings and magnons may still be too strong. Classical spins order too low, which can hide that in the temperature.", "The remaining notes are on the crystal's structure and ground state.", "r²SCAN binds monovalent Cu in halides too weakly against divalent Cu and the metal, by 0.3 to 0.5 eV for each Cu atom in our tests against measurement. So it makes the real CuCl, CuBr and CuI unstable, and halides with less Cu too stable.", "r²SCAN+U+rVV10 can choose the wrong magnetic order, or give one to a crystal that really has none."], "caution": "The crystal's structure or ground state is in some doubt; see the notes after the results.", "values": {"curie_temperature_K": 21, "mean_field_temperature_K": 29, "curie_weiss_temperature_K": -21, "model_keeps_the_order": true, "magnon_bandwidth_meV": 29, "spin_wave_stiffness_meV_Å2": 40, "exchange_stiffness_pJ_per_m": 0.19, "mean_spins_with_what_they_induce_μB": {"Cu": 1.0, "Co": 3.0}, "chief_couplings": [{"pair": "Cu–Co", "distance_Å": 3.82, "neighbours": 4, "spins": "opposed", "J_meV": -1.18}, {"pair": "Cu–Co", "distance_Å": 6.89, "neighbours": 4, "spins": "opposed", "J_meV": -0.06}, {"pair": "Cu–Co", "distance_Å": 7.52, "neighbours": 4, "spins": "opposed", "J_meV": -0.03}, {"pair": "Cu–Cu", "distance_Å": 6.11, "neighbours": 8, "spins": "parallel", "J_meV": 0.58}, {"pair": "Cu–Cu", "distance_Å": 6.47, "neighbours": 4, "spins": "parallel", "J_meV": 0.11}, {"pair": "Co–Co", "distance_Å": 6.11, "neighbours": 8, "spins": "parallel", "J_meV": -0.31}, {"pair": "Co–Co", "distance_Å": 6.47, "neighbours": 4, "spins": "parallel", "J_meV": -0.16}]}, "structure": {"cell": {"a": 6.474, "c": 8.106}, "sites": [["Cu", "2a", 0, 0, 0], ["Co", "2c", 0, 0.5, 0.25], ["Br", "8g", 0.2243, 0.2587, 0.1086]], "relaxed_in": "r²SCAN+U+rVV10 (U = 2.3 eV on Co)", "starting_structure": "a calculated one from the Open Quantum Materials Database"}, "ground_state": {"method": "r²SCAN+U+rVV10", "program": "dft", "energy_above_hull_meV_per_atom": 77, "magnetic_order": "ferrimagnetic"}, "notes_on_the_results": {"notes": ["They are fitted to E = −Σ J e·e over pairs of unit vectors, so a positive J favours parallel spins. There are 8 couplings, out to 7.5 Å, which take in those of longer bonds. Of the couplings, 1 is too small to tell from none, and taken as none. The fit misses the energies by 0.04 meV per spin, where those energies span 5.1 meV per spin. With only 7 of the couplings it misses by 0.05, so the others may be standing in for something else, and the results are rough.", "All of one atom's couplings add up to: Cu +10.2, Co +1.96 meV. In such a sum each counts as positive where it favours this order. In the model, parallel spins lie 5.1 meV per spin above this order, with the structure held.", "In the model this order is stable against every small turn, so no spiral, canting or other order lies lower.", "The magnons are from linear spin-wave theory without anisotropy. Their stiffness is the geometric mean of three principal values that run from 38 to 46 meV Å².", "With the same couplings, quantum spins that all had one S would have mean-field and Curie–Weiss temperatures (S + 1)/S times as large as these classical ones. But the model's moments differ in size, and if the real spins do too, no such factor holds.", "The remaining notes are on the crystal's structure and ground state.", "The crystal's relaxation moved far from the starting structure.", "The crystal has moments on Cu, which has no U, and in our tests on such compounds the gap in r²SCAN+U+rVV10 was typically a third of HSE06's."]}, "run_times": {"this_property": ["r²SCAN+U+rVV10 single point, 5 runs (spin-polarised): from 18 s (6 atoms, 5×5×5 k-mesh) to 37 s (12 atoms, 64 k-points) on 4 vCPUs (Intel Xeon), summing to 2.4 min.", "r²SCAN+U+rVV10 single point, 16 runs (spin-polarised): from 13 s (24 atoms, 36 k-points) to 73 s (24 atoms, 32 k-points) on 16 vCPUs, summing to 8.9 min.", "UppASD, classical Heisenberg Monte Carlo temperature scan with the model's ground state and spin waves (2 spins and 24 couplings per cell, supercells of some thousands of spins): 25 s on 16 vCPUs (AMD EPYC).", "Together these used 2.6 vCPU-hours."]}}